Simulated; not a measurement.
{"formula": "Y2Ir3CuGa4", "space_group": "P-4m2", "property": "Bader charges", "method": {"name": "r²SCAN, with Bader's analysis of the density", "program": "our DFT code", "known_error": "In our tests on over 100 crystals, our DFT code's and VASP's mean charges of an element differed by 0.01 e in the median, and by about 0.3 e at most, in perchlorates, where our DFT code's match a calculation with all the electrons."}, "notes": ["Sites are numbered by element in the order of the structure's list, and are given only where an element's atoms differ by 0.05 e or more.", "A Bader charge is not an oxidation state: in a salt it's usually smaller, and in an alloy it also counts how the atoms share the space.", "Our own script averages the atoms' charges, and gives any maximum of the density on a bond between two like atoms of a non-metal or metalloid to those atoms.", "Electrons between the atoms, as in an electride, count as an atom's unless the density has a maximum there.", "The values leave out spin–orbit coupling."], "values": {"mean_charges_e": {"Y": 1.83, "Ir": -1.58, "Cu": -0.12, "Ga": 0.3}, "charges_of_unlike_sites_e": {"Ir1": -1.25, "Ir2": -1.74, "Ga1": 0.49, "Ga2": 0.49, "Ga3": 0.11}, "mean_basin_volumes_Å3": {"Y": 15.2, "Ir": 24.9, "Cu": 14.3, "Ga": 14.2}}, "structure": {"cell": {"a": 4.013, "c": 10.937}, "sites": [["Y", "2g", 0, 0.5, 0.2525], ["Ir", "1a", 0, 0, 0], ["Ir", "2g", 0, 0.5, 0.641], ["Cu", "1b", 0.5, 0.5, 0], ["Ga", "1c", 0.5, 0.5, 0.5], ["Ga", "1d", 0, 0, 0.5], ["Ga", "2g", 0, 0.5, 0.8686]], "relaxed_in": "r²SCAN", "starting_structure": "a calculated one from the Alexandria database"}, "ground_state": {"method": "r²SCAN", "program": "our DFT code", "energy_above_hull_meV_per_atom": 61, "magnetic_order": "none"}, "run_times": {"this_property": ["Our DFT code, r²SCAN single point with Bader charges (10 atoms, 486 k-points): 52 s on 4 vCPUs (AMD EPYC)."]}}